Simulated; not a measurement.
{"formula": "Ca2MgAu2", "space_group": "P4/mbm", "property": "Mössbauer parameters", "of": {"nucleus": "197Au"}, "method": {"name": "r²SCAN", "program": "dft", "known_error": "Those of linear gold(I) were 11 to 38% too small, and those of square-planar gold(III) up to 1.9 mm/s off, most of all where the measured one is near zero."}, "notes": ["Spin–orbit coupling is left out, which can move the gradients at and beside Au. In our tests it moved some heavy elements' by next to nothing, and Bi's in Bi₂Se₃ by over half.", "The line was fitted to shifts from −1.47 to +2.45 mm/s, so one outside that range may be further off."], "structure": {"cell": {"a": 7.673, "c": 4.159}, "sites": [["Ca", "4g", 0.1673, 0.6673, 0], ["Mg", "2b", 0, 0, 0.5], ["Au", "4h", 0.365, 0.865, 0.5]], "relaxed_in": "r²SCAN", "starting_structure": "a calculated one from the Alexandria database"}, "values": {"sites": {"Au": {"isomer_shift_mm_per_s": null, "quadrupole_splitting_mm_per_s": 1.38, "Vzz_1e21_V_per_m2": 12.7, "asymmetry": 0.41, "Vzz_axis": "along c"}}}, "ground_state": {"method": "r²SCAN", "program": "dft", "energy_above_hull_meV_per_atom": 39, "magnetic_order": "none"}, "notes_on_the_results": {"notes": ["The parameters are for atoms at rest. Velocities are for the γ ray of 77.3 keV. The splitting has the sign of eQVzz, for the ground level's tabulated quadrupole moment Q of +547 mb (Stone, IAEA, INDC(NDS)-0833, 2021).", "At Au the isomer shift comes out as +6.79 mm/s.", "By Löwdin's projections in the DFT code, Au's d orbitals hold 9.73 electrons, and dxy + dx²−y² − (dxz + dyz)/2 − dz² is +0.01, with z along the axis of Vzz. These counts move charge from anions to cations, so they compare only between sites with like neighbours, and to about 0.03 electron. A positive imbalance makes Vzz more positive, but uneven p orbitals, which aren't counted, often outweigh it.", "The isomer shift is against a source in Pt, from the density at the nucleus by a straight line that is fitted to the measured shifts of 12 sites. It misses those by nearly a fifth of their range, so the shift isn't given as a value."]}, "run_times": {"this_property": ["r²SCAN single point with electric field gradients (10 atoms, 1,620 k-points): 55 s on 4 vCPUs (Intel Xeon).", "r²SCAN single point with electric field gradients on a coarser k-mesh as a check (10 atoms, 720 k-points): 52 s on 4 vCPUs (Intel Xeon).", "r²SCAN single point (10 atoms, 350 k-points): 20 s on 4 vCPUs (AMD EPYC).", "Together these used 8.5 vCPU-minutes."]}}